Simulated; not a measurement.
{"formula": "ScGaAl2O6", "space_group": "C2/c", "property": "Seebeck coefficient against doping and temperature", "of": {"carriers": "electrons"}, "method": {"name": "Boltzmann equation at a constant relaxation time, on HSE06's bands with spin–orbit coupling, as our own script fitted them to its levels and r²SCAN's", "program": "The DFT code and BoltzTraP2 26.3.1", "known_error": "In our only tests with gaps over 1 eV in r²SCAN, on three oxides and TiCoSb, whose gaps reach 2.2 eV, it fell short of all 14 measured coefficients, typically by a third."}, "notes": ["BoltzTraP2 interpolated the bands from 297 k-points that symmetry leaves distinct, and misses further points near the edges by about 2 meV.", "Each mass is that of one parabolic band with as many electrons and the same conductivity or Seebeck coefficient.", "The values without an axis are for grains of all orientations side by side. In so low a symmetry the axes are the conductivity's principal ones, which are found anew at each doping and temperature.", "While one sign of carrier conducts, the coefficient depends on how the relaxation time changes with energy, and not on its length. The second set of values has scattering in proportion to the density of states, which in doped crystals missed measurements by more, nearly always falling short, and sometimes had the wrong sign.", "Doping only moves the Fermi level in the static crystal's bands, which is crude at 10²¹ per cm³. Phonon drag and polarons are left out, and whether the crystal can be so doped or so heated isn't calculated.", "The remaining notes are on the crystal's structure and ground state.", "The gap in r²SCAN is typically 20 to 30% too narrow, by our tests."], "caution": "Some of these results are doubtful; see the notes after them.", "values": {"net_doping_per_cm3": [1e+18, 1e+19, 1e+20, 1e+21], "seebeck_coefficient_microvolt_per_K": {"300 K": [-384, -194, -62, null], "600 K": [-475, -281, -117, -56], "900 K": [-538, -343, -168, -81]}, "seebeck_coefficient_with_scattering_by_density_of_states_microvolt_per_K": {"300 K": [-334, -152, -36, null], "600 K": [-423, -230, -79, 56], "900 K": [-480, -285, -114, 23]}, "seebeck_coefficient_by_axis_microvolt_per_K": {"best conducting": {"300 K": [-384, -195, -64, null], "600 K": [-478, -284, -124, -76], "900 K": [-548, -352, -181, -106]}, "second": {"300 K": [-383, -194, -60, null], "600 K": [-474, -279, -113, -36], "900 K": [-532, -336, -159, -64]}, "third": {"300 K": [-383, -194, -60, null], "600 K": [-473, -279, -113, -41], "900 K": [-533, -337, -161, -57]}}, "conductivity_over_relaxation_time_1e18_per_ohm_m_s": {"300 K": [0.065, 0.65, 5.8, null], "600 K": [0.062, 0.62, 5.8, 31], "900 K": [0.057, 0.57, 5.3, 27]}, "conductivity_over_relaxation_time_by_axis_1e18_per_ohm_m_s": {"best conducting": {"300 K": [0.07, 0.7, 6.4, null], "600 K": [0.068, 0.68, 6.6, 43], "900 K": [0.065, 0.64, 6.2, 38]}, "second": {"300 K": [0.063, 0.62, 5.6, null], "600 K": [0.06, 0.59, 5.5, 26], "900 K": [0.054, 0.54, 4.9, 22]}, "third": {"300 K": [0.062, 0.61, 5.5, null], "600 K": [0.059, 0.58, 5.4, 26], "900 K": [0.053, 0.53, 4.8, 22]}}, "fermi_level_above_the_conduction_band_bottom_eV": {"300 K": [-0.05, 0.02, 0.17, null], "600 K": [-0.15, -0.03, 0.16, 0.49], "900 K": [-0.29, -0.1, 0.12, 0.44]}, "conductivity_mass_in_electron_masses": {"300 K": [0.43, 0.44, 0.48, null], "600 K": [0.45, 0.46, 0.48, 0.9], "900 K": [0.49, 0.49, 0.53, 1.0]}, "seebeck_mass_in_electron_masses": {"300 K": [0.42, 0.42, 0.45, null], "600 K": [0.43, 0.44, 0.47, 0.94], "900 K": [0.47, 0.48, 0.52, 0.95]}, "highest_power_factor_over_relaxation_time_1e10_W_per_m_K2_s": {"300 K": 2.6, "600 K": 9.7, "900 K": 18}, "doping_at_that_power_factor_per_cm3": {"300 K": 2e+19, "600 K": 1e+21, "900 K": 1e+21}, "seebeck_coefficient_at_that_power_factor_microvolt_per_K": {"300 K": -138, "600 K": -56, "900 K": -81}, "with_a_coefficient_of_at_least_100_microvolt_per_K": {"highest_power_factor_over_relaxation_time_1e10_W_per_m_K2_s": {"600 K": 8.2, "900 K": 17}, "doping_at_that_power_factor_per_cm3": {"600 K": 1e+20, "900 K": 4e+20}, "seebeck_coefficient_at_that_power_factor_microvolt_per_K": {"600 K": -100, "900 K": -101}}, "gap_of_these_bands_eV": 5.64}, "structure": {"cell": {"a": 9.406, "b": 8.906, "c": 5.142, "beta": 99.63}, "sites": [["Sc", "4e", 0, 0.0984, 0.25], ["Ga", "4e", 0, 0.7178, 0.25], ["Al", "8f", 0.19, 0.4106, 0.2968], ["O", "8f", 0.1105, 0.2637, 0.0979], ["O", "8f", 0.1184, 0.0947, 0.6336], ["O", "8f", 0.1367, 0.4226, 0.6148]], "relaxed_in": "r²SCAN", "starting_structure": "a calculated one from the Alexandria database"}, "ground_state": {"method": "r²SCAN", "program": "dft", "energy_above_hull_meV_per_atom": 64, "magnetic_order": "none"}, "notes_on_the_results": {"notes": ["The bands are r²SCAN's, corrected by a fit to HSE06's own levels at 41 k-points. Near the edges the fit misses a point that is left out of it by about 3 meV, on average.", "The bands have a gap of 5.64 eV, against a gap of 4.55 eV in r²SCAN with spin–orbit coupling.", "Within 0.3 eV of their bottom, the conduction bands have minima at Γ (one valley).", "A null Seebeck coefficient at one doping is where the Fermi level would lie over 0.5 eV beyond the gap, which wasn't calculated.", "The highest power factor is sought among the dopings of 10¹⁷ to 10²¹ per cm³ that give the coefficient the carriers' own sign, and leave the Fermi level within 0.5 eV of the gap. At 600 and 900 K it is still rising at one of those limits. At 600 and 900 K its coefficient is under 100 μV/K in size, so the carriers' own conduction of heat would leave a poor thermoelectric."]}, "run_times": {"this_property": ["r²SCAN+SOC single point with band energies, 8 runs (20 atoms, 48 k-points): from 20 s (bands at 11 k-points) to 37 s (bands at 78 k-points) on 16 vCPUs (Intel Xeon), summing to 3.7 min.", "Gaussian-process model of a hybrid's correction to the bands, 3 runs: 2 s each on 4 vCPUs (AMD EPYC), summing to 6 s.", "HSE06+SOC single point with band energies, 2 runs (20 atoms, 24 k-points, light settings): 2.7 min (bands at 12 k-points) and 3.9 min (bands at 18 k-points) on 16 vCPUs (Intel Xeon).", "BoltzTraP2, band interpolation and Boltzmann transport (20 atoms, 11 bands, 297 irreducible k-points): 5 s on 4 vCPUs (AMD EPYC).", "BoltzTraP2, band interpolation and search for valleys (20 atoms, 11 bands, 297 irreducible k-points): 3 s on 4 vCPUs (AMD EPYC).", "Together these used 2.8 vCPU-hours."]}}